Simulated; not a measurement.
{"formula": "CeMg2Ni9", "space_group": "R-3m", "property": "relaxed structure and formation energy", "method": {"name": "r²SCAN", "program": "dft", "known_error": "On magnetic metals in our tests, it missed measured formation enthalpies by 0.08 eV per atom and volumes by 2% on average."}, "notes": ["A learned potential took the relaxation's first steps, and DFT finished it. No distortion of lower symmetry was looked for, except any that an order of spins or orbitals brings, so the crystal may be unstable against one.", "The hull is built from a list of measured and predicted phases of these elements, in the same method. Most of those were relaxed by a learned potential and then loosely by DFT, which in a few left the potential's cell as it was.", "In our tests the cohesive energies of 22 transition metals missed by 0.4 eV per atom on average, and a compound carries its elements' errors in proportion.", "The states at the Fermi level are averaged over about 0.1 eV.", "A label such as Ni1 counts that element's sites, in the structure's order.", "The formation energy is relative to fcc Ce, hcp Mg and ferromagnetic fcc Ni.", "Our list of phases has no other structure of this formula, so none was compared.", "r²SCAN leaves the 4f electron of trivalent Ce at the Fermi level, which can make an insulator a metal. A partly filled 4f shell has several states in r²SCAN, and a calculation can end in one that is up to 0.1 eV per atom above the lowest.", "The moment on Ce is the spin alone, without the orbital moment, which opposes the spin and is usually larger."], "caution": "Some of these results are doubtful; see the notes after them.", "structure": {"cell": {"a": 4.812, "c": 23.494}, "sites": [["Ce", "3a", 0, 0, 0], ["Mg", "6c", 0, 0, 0.1447], ["Ni", "3b", 0, 0, 0.5], ["Ni", "6c", 0, 0, 0.3341], ["Ni", "18h", 0.1651, 0.8349, 0.2486]], "relaxed_in": "r²SCAN", "before_relaxation": {"source": "a calculated one from the Materials Project", "space_group": "R-3m", "cell": {"a": 4.814, "c": 23.475}, "sites": [["Ce", "3a", 0, 0, 0], ["Mg", "6c", 0, 0, 0.1445], ["Ni", "3b", 0, 0, 0.5], ["Ni", "6c", 0, 0, 0.3341], ["Ni", "18h", 0.1651, 0.8349, 0.2486]]}}, "values": {"formation_energy_eV_per_atom": -0.237, "energy_above_hull_meV_per_atom": 0, "cohesive_energy_eV_per_atom": 4.34, "band_gap_eV": 0.0, "states_at_fermi_level_per_eV_per_atom": 0.74, "unenhanced_sommerfeld_coefficient_mJ_per_K2_per_mol_of_atoms": 1.73, "density_g_per_cm3": 7.58, "volume_Å3_per_atom": 13.09, "magnetic_order": "ferrimagnetic", "kind_of_order_is_decided_in_this_method": true, "net_moment_μB_per_formula_unit": 2.51, "dimensions_of_bonding": 3, "is_polar": false, "nearest_neighbours_Å": {"Ni–Ni": 2.38, "Ce–Ni": 2.78, "Mg–Ni": 2.79}, "neighbours": {"Ce": "18 Ni (6 at 2.78 and 12 at 3.12 Å) and 2 Mg at 3.40 Å", "Mg": "12 Ni (6 at 2.79, 3 at 2.80 and 3 at 2.83 Å), 3 Mg at 2.96 Å and 1 Ce at 3.40 Å", "Ni1": "6 Ni at 2.38 Å and 6 Mg at 2.83 Å [icosahedron]", "Ni2": "9 Ni (3 at 2.42, 3 at 2.44 and 3 at 2.78 Å) and 3 Ce at 2.78 Å", "Ni3": "7 Ni at 2.38 to 2.44 Å, 3 Mg (2 at 2.79 and 1 at 2.80 Å) and 2 Ce at 3.12 Å [icosahedron]"}, "lowest_mixture_of_other_formulas": [{"formula": "CeNi5", "space_group": "P6/mmm", "share_of_atoms": 0.5, "formation_energy_eV_per_atom": -0.299, "structure_is_from": "the Materials Project"}, {"formula": "MgNi2", "space_group": "P6_3/mmc", "share_of_atoms": 0.5, "formation_energy_eV_per_atom": -0.167, "structure_is_from": "the Materials Project"}], "energy_above_that_mixture_meV_per_atom": -4}, "notes_on_the_results": {"notes": ["The relaxed crystal is itself among the listed phases, one from the Materials Project, and the Materials Project or the COD lists a sample in its space group.", "DFT often gives a metal weak moments that the real one lacks, so this one's may not be real."]}, "run_times": {"relaxation_and_ground_state": ["r²SCAN single point, 50 runs: from 16 s (12 atoms, 256 k-points, light settings) to 16 min (12 atoms, 256 k-points, spin-polarised, light settings) on 4 vCPUs, summing to 2.4 h.", "r²SCAN single point, 32 runs (12 atoms, 256 k-points, spin-polarised, light settings): 27 s to 3.0 min each on 16 vCPUs, summing to 42 min.", "r²SCAN relaxation (12 atoms, 256 k-points, spin-polarised, 5 steps): 64 s on 16 vCPUs (Intel Xeon).", "r²SCAN single point with band energies (12 atoms, 500 k-points, bands at 154 k-points, spin-polarised): 10 min on 4 vCPUs (AMD EPYC 7R43).", "Together these used 22 vCPU-hours."]}}